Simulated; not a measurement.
{"formula": "InSnF3", "space_group": "Cm", "property": "piezoelectric response", "method": {"name": "r²SCAN+rVV10, from the Berry phases and stresses of strained cells, the Born charges and the vibrations at Γ, at 0 K, with the response to a field in r²SCAN", "program": "dft", "known_error": "In our tests of r²SCAN on three crystals like wurtzite, d₃₃ was 2 to 20% from the measured one, and a soft crystal's coefficients, or those whose electrons' and atoms' parts largely cancel, can be much further off."}, "notes": ["The coefficients are the independent ones of one domain, in Voigt's notation, with x along a and y in the plane of a and b. e is for a held strain, and d for a free crystal. Both change sign in the inverted crystal.", "The values leave out spin–orbit coupling.", "The remaining notes are on the crystal's structure and ground state.", "The gap of a halide in r²SCAN+rVV10 is typically 25 to 35% too narrow, by our tests."], "structure": {"cell": {"a": 8.89, "b": 4.154, "c": 6.189, "beta": 122.66}, "sites": [["In", "2a", 0, 0, 0], ["Sn", "2a", 0.4859, 0, 0.4767], ["F", "2a", 0.0701, 0, 0.64], ["F", "2a", 0.5484, 0, 0.8588], ["F", "2a", 0.7519, 0, 0.5947]], "relaxed_in": "r²SCAN+rVV10", "starting_structure": "a calculated one, made by putting other elements into a structure from the Materials Project or the Crystallography Open Database and relaxing it with the learned potential PET-OMat"}, "values": {"largest_longitudinal_e_C_per_m2": 0.82, "largest_longitudinal_d_pC_per_N": null, "largest_shear_d_pC_per_N": null, "size_of_hydrostatic_d_pC_per_N": null, "largest_longitudinal_g_mV_m_per_N": null, "largest_thickness_coupling_k2_percent": 21.9, "largest_shear_thickness_coupling_k2_percent": 50.2, "largest_clamped_film_e31f_C_per_m2": 1.79, "largest_harvesting_figure_GPa": 16.8, "e_C_per_m2": {"e11": 0.62, "e12": 0.44, "e13": -0.39, "e15": 0.39, "e24": 0.56, "e26": 0.23, "e31": -0.16, "e32": 0.06, "e33": 0.31, "e35": -0.56}, "d_pC_per_N": null, "elastic_constants_GPa": {"C11": 21.1, "C12": -8.4, "C13": 8.2, "C22": 57.6, "C23": 7.7, "C33": 14.5, "C44": 11.2, "C55": 14.6, "C66": 6.8, "C15": 2.3, "C25": -19.5, "C35": -1.8, "C46": -8.0}}, "ground_state": {"method": "r²SCAN+rVV10", "program": "dft", "energy_above_hull_meV_per_atom": 97, "magnetic_order": "none"}, "notes_on_the_results": {"notes": ["The longitudinal e is largest in size along (x, y, z) = (−0.49, 0.00, 0.87), at +0.82 C/m². Of that, −0.02 comes from the electrons with the atoms held, and +0.84 from the atoms' shifts, to which the vibration at 350 cm⁻¹ (94% F, by kinetic energy) gives +0.63.", "A plate's most nearly longitudinal thickness vibration has a coupling k² of up to 21.9%, with the plate's normal along (x, y, z) = (0.62, 0.78, 0.13). Along it, the static permittivity with the cell held is 26.5, and the stiffness against stretching is 21 GPa. A shear thickness vibration's k² is up to 50.2%, with the normal along b. Its motion is along (x, y, z) = (0.81, 0.00, 0.58), with an e of 0.51 C/m² in size and a stiffness at zero field of 0.8 GPa. The static permittivity along that normal is 37.5.", "In a film that its substrate holds in the plane, the transverse coefficient e₃₁,f, which is the charge on its faces for a stretch in the plane, is up to 1.79 C/m² in size, with the film's normal along (x, y, z) = (−0.83, 0.16, 0.53). With that normal, e₃₁,f is −1.79 C/m² for a stretch along (x, y, z) = (0.09, 0.98, −0.15), against +0.26 for one across that. Of the −1.79, +0.72 comes from the electrons with the atoms held, and −2.51 from the atoms' shifts. The harvesting figure e₃₁,f²/ε is up to 16.8 GPa, with the normal along (x, y, z) = (−0.88, 0.00, 0.48), where e₃₁,f is 1.77 C/m² in size and the film's relative permittivity is 21.0.", "The strain coefficients d are too unsure to count one by one, since together they would change by more than a quarter with C₁₁, C₂₂, … C₆₆ each 1 GPa stiffer and the vibrations stiffer by their likely error. Most of that change comes from the elastic constants. So stiffened, the largest longitudinal d would be 108 pC/N, a plate's largest voltage coefficient g would be 405 mV m/N and the largest shear coefficient would be 234 pC/N. The hydrostatic coefficient is too unsure to count as a result, since a small error in the forces would change it by more than a quarter.", "Those oversensitive figures came out as follows: the largest longitudinal d 280.6 pC/N, a plate's largest g 678.9 mV m/N, the largest shear coefficient 681.4 pC/N and the hydrostatic coefficient 49.7 pC/N.", "The remaining notes are on the crystal's structure and ground state.", "The crystal's relaxation began in space group P1 with 5 atoms in the primitive cell, and ended within 0.03 Å of the higher symmetry of space group Cm."]}, "run_times": {"this_property": ["r²SCAN+rVV10 finite-difference Γ-point phonons with their ground state (5 atoms, 168 k-points): 52 s on 16 vCPUs (AMD EPYC).", "r²SCAN DFPT permittivity and Born charges with their ground state (5 atoms, 168 k-points, further k-points of its own for the field's response): 34 s on 4 vCPUs (Intel Xeon Platinum 8488C).", "r²SCAN+rVV10 single point with Berry-phase polarisation, 13 runs (5 atoms, 150 k-points): 18 to 68 s each on 4 vCPUs, summing to 7.2 min.", "Together these used 45 vCPU-minutes."]}}